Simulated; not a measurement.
{"formula": "ZrRuTe", "space_group": "F-43m", "property": "relaxed structure and formation energy", "method": {"name": "r²SCAN", "program": "dft", "known_error": "On compounds other than oxides and halides in our tests, it missed measured formation enthalpies by 0.06 eV per atom and volumes by 1.6% on average. Its competing phases and elements may have used any of our builds. Put on one zero, their energies agreed within 0.13 meV per atom in nine of ten, but about one magnetic run in fifty ended in another state."}, "notes": ["A learned potential took the relaxation's first steps, and DFT finished it. No distortion of lower symmetry was looked for, except any that an order of spins or orbitals brings, so the crystal may be unstable against one.", "The values with spin–orbit coupling rest on a further run, with no atom moved. All the others leave it out.", "The hull is built from a list of measured and predicted phases of these elements, in the same method. Most of those were relaxed by a learned potential and then loosely by DFT, which in a few left the potential's cell as it was.", "In our tests the cohesive energies of 22 transition metals missed by 0.4 eV per atom on average, and a compound carries its elements' errors in proportion.", "Our list of phases has no other structure of this formula, so none was compared.", "The gap in r²SCAN is typically 20 to 30% too narrow, by our tests."], "values": {"formation_energy_eV_per_atom": -0.826, "energy_above_hull_meV_per_atom": 0, "cohesive_energy_eV_per_atom": 5.58, "band_gap_eV": 1.39, "gap_is_direct": false, "least_direct_gap_eV": 1.46, "density_g_per_cm3": 8.53, "volume_Å3_per_atom": 20.75, "magnetic_order": "none", "formation_energy_with_spin_orbit_eV_per_atom": -0.816, "band_gap_with_spin_orbit_eV": 1.39, "least_direct_gap_with_spin_orbit_eV": 1.42, "dimensions_of_bonding": 3, "is_polar": false, "nearest_neighbours_Å": {"Ru–Te": 2.72, "Zr–Ru": 2.72}, "neighbours": {"Zr": "4 Ru at 2.72 Å and 6 Te at 3.15 Å", "Ru": "4 Te at 2.72 Å and 4 Zr at 2.72 Å [RuTe₄ tetrahedron]", "Te": "4 Ru at 2.72 Å and 6 Zr at 3.15 Å"}, "lowest_mixture_of_other_formulas": [{"formula": "ZrTe2", "space_group": "P-3m1", "share_of_atoms": 0.5, "formation_energy_eV_per_atom": -1.065, "structure_is_from": "the Materials Project"}, {"formula": "ZrRu", "space_group": "Pm-3m", "share_of_atoms": 0.333, "formation_energy_eV_per_atom": -0.72, "structure_is_from": "the Materials Project"}, {"formula": "Ru", "share_of_atoms": 0.167}], "energy_above_that_mixture_meV_per_atom": -53}, "structure": {"cell": {"a": 6.292}, "sites": [["Zr", "4a", 0, 0, 0], ["Ru", "4c", 0.25, 0.25, 0.25], ["Te", "4b", 0.5, 0.5, 0.5]], "relaxed_in": "r²SCAN", "before_relaxation": {"source": "a calculated one from the Open Quantum Materials Database", "space_group": "F-43m", "cell": {"a": 6.323}, "sites": [["Zr", "4a", 0, 0, 0], ["Ru", "4c", 0.25, 0.25, 0.25], ["Te", "4b", 0.5, 0.5, 0.5]]}}, "notes_on_the_results": {"notes": ["Through its 6 Te, Zr shares faces with 4 Ru, edges with 12 Zr, and corners with 6 Zr (Zr–Te–Zr 180°) and 12 Ru. Through its 4 Te, Ru shares faces with 4 Zr, and corners with 12 Zr and 12 Ru (Ru–Te–Ru 109°).", "The formation energy is relative to ω-Zr (lower in r²SCAN than its usual form), hcp Ru and trigonal Te.", "The relaxed crystal is itself among the listed phases, one from Alexandria.", "No moments survive from a start with parallel spins.", "The band gap is indirect, from L to Γ. The least direct gap lies at Γ."]}, "run_times": {"relaxation_and_ground_state": ["The learned potential PET-MAD, first guess at the structure, which DFT may not use (3 atoms): 9 s on 4 vCPUs (AMD EPYC).", "r²SCAN single point, 3 runs (3 atoms): from 3 s (5×5×5 k-mesh, spin-polarised) to 5 s (9×9×9 k-mesh) on 4 vCPUs, summing to 11 s.", "r²SCAN relaxation (3 atoms, 5×5×5 k-mesh, 4 steps): 5 s on 4 vCPUs (AMD EPYC).", "r²SCAN single point with band energies, 3 runs (3 atoms, 5×5×5 k-mesh): from 4 s (bands at 18 k-points) to 5 s (bands at 6 k-points) on 4 vCPUs (AMD EPYC), summing to 14 s.", "r²SCAN+SOC single point with band energies (3 atoms, 5×5×5 k-mesh, bands at 7 k-points): 6 s on 4 vCPUs (AMD EPYC).", "Together these used 3.0 vCPU-minutes."]}}